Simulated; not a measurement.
{"material": "amorphous SiO₂/largely crystalline HfO₂ with an oxide layer of 75% Zr and 25% Pm", "family": "dipole layers between amorphous silica and largely crystalline hafnia", "design": {"dopant": "Zr", "codopant": "Pm", "share": 25}, "added_cations_1e14_per_cm2": {"Pm": 1.81, "Zr": 5.44}, "method": "Learned potentials made this structure. NEP89 quenched the two films, and PET-MAD relaxed them, and then, with every mass set to 25 u, melted the middle of the stack at 5000 K, held it at 3200 K for 4.5 ps, cooled it to 1400 K in 9 ps and then to 100 K, and relaxed it. r²SCAN in our DFT code at 500 eV (PAW, Γ point, dipole correction) then relaxed it for up to 12 steps, towards 0.12 eV/Å. Atoms tagged 0 stayed where the potentials put them, and those tagged 2 moved as one body. The undoped stacks' and crystalline oxides' values were calculated beforehand in our DFT code, with the same PAW files. A threshold shift is the vacuum step of a blank, which is the same stack with a layer of HfO₂, less this stack's. The learned potential is poor for open 4f shells, so it melted La in place of Pm, and only the DFT relaxation tells the two apart. There Pm is trivalent, with its 4f electrons held in the core, so their levels are left out of the gap.", "check_against_measurements": "This method missed its check: for six elements, differences between mean shifts were 0.32 V off, where 0.25 was allowed and predicting no change gives 0.44. That supports a large change's direction, and not its size. The other quantities are unchecked. No measured shift was compared for Pm. No measured shift was compared for Zr.", "limits": "There is no silicon channel, gate metal or fixed charge, and the layer was put at the interface by hand. The potentials have no explicit long-range electrostatics. PET-MAD's energies favour large dipoles more than r²SCAN's do, so it probably exaggerates differences between layers. The slab's free faces can set its gap. The melt's height is fixed by an assumed volume for each oxide, which the added thickness mostly repeats.", "note": "This is one small glass. Its step scatters from glass to glass by 0.6 to 1.2 V, depending on the layer, so only the mean of many is a prediction. A state's shares are as our DFT code divides it among the atoms, and another division would give other shares.", "caution": "Some of these results are doubtful; see the notes after them.", "zero_of_the_shifts": "The blank only adds HfO₂ to HfO₂, which should shift nothing, yet its vacuum step lies 0.26 ± 0.05 V from that of the stack with no layer, for an unknown cause. So the zero of these shifts is unsure by about that much, and those from the blank were mostly more negative than the measured ones. This layer's mean shift is negative from the blank and positive from the stack with no layer, so the calculation doesn't show which way it moves a threshold.", "threshold_shift_of_all_cells_V": {"mean": -0.224, "standard_error": 0.069, "cells": 126, "mean_from_the_stack_with_no_layer": 0.037}, "r2SCAN": {"vacuum_step_hafnia_less_silica_eV": -1.123, "slab_gap_eV": 4.389, "highest_filled_state_shares": {"Si": 0.0, "O": 0.95, "Hf": 0.05, "Pm": 0.0, "Zr": 0.0}, "lowest_empty_state_shares": {"Si": 0.01, "O": 0.35, "Hf": 0.22, "Pm": 0.04, "Zr": 0.38}, "threshold_shift_V": -0.96, "largest_force_left_eV_per_angstrom": 0.132, "dopants": {"Pm": {"effective_coordination_number": 4.16, "oxygen_bond_angstrom": 2.339, "share_of_its_oxygens_on_Si": 0.56, "share_of_its_oxygens_on_Hf": 0.44}, "Zr": {"effective_coordination_number": 4.96, "oxygen_bond_angstrom": 2.072, "share_of_its_oxygens_on_Si": 0.54, "share_of_its_oxygens_on_Hf": 0.43}}, "Si_O_Si_bridges": 39, "oxygens_on_one_Si": 19, "O_O_bonds": 0}, "structure_from_the_learned_potentials": {"cell_angstrom": [10.5, 10.5, 29.0], "elements": "Si Si Si O O Si O Si O O O O O Si O Si O Si O O O Si O O Si O O O O O Si Si Si O Si Si O Si O O O O Si O Si O O O O O Si Si O O O Si Si O O O Si O O Si O O O O O O O O Hf O O O Hf O O O O O O O O O O O Hf Hf O O O O Hf O Hf Hf Hf Hf Hf O O O O Hf O Hf O Hf Hf O O O O Hf O O Hf O Hf Hf Hf O O Hf Hf O Hf Hf O O O O Hf O O O O O O O O O O O O Pm Pm O O O Zr O O O Zr Zr O Zr O O O Zr Zr O O", "tags": "10000010011110101010001000001111110011000001101000111111111011110110100012221221221222211111122111212121121212221121112221122111221221211122122111111111111111111111111", "positions_angstrom": [[3.868, 5.714, 13.759], [4.351, 6.326, 8.762], [2.448, 8.462, 7.913], [2.838, 4.144, 6.073], [7.627, 9.33, 5.216], [5.653, 1.527, 7.663], [4.845, 1.019, 8.987], [7.677, 0.293, 5.91], [6.146, 0.677, 6.343], [10.406, 6.758, 10.398], [5.009, 4.786, 13.019], [3.848, 6.518, 10.284], [4.039, 10.39, 13.327], [7.079, 5.138, 6.016], [5.864, 8.485, 12.417], [1.261, 4.443, 6.323], [0.515, 2.566, 10.07], [0.442, 7.311, 6.264], [4.592, 9.842, 10.79], [1.574, 8.473, 6.53], [0.241, 3.421, 5.522], [9.214, 2.897, 5.838], [9.343, 6.35, 12.461], [8.537, 1.519, 5.179], [8.112, 7.9, 5.846], [5.745, 7.101, 8.604], [7.882, 7.853, 7.467], [10.353, 6.924, 7.715], [9.508, 4.529, 10.053], [1.473, 8.636, 11.816], [10.489, 7.753, 9.157], [9.886, 1.72, 10.89], [6.717, 4.863, 13.043], [1.656, 4.84, 10.383], [7.291, 6.694, 8.456], [4.309, 4.074, 6.752], [4.448, 7.2, 14.168], [5.969, 7.7, 13.808], [3.362, 9.729, 8.261], [4.557, 2.524, 7.064], [8.149, 4.062, 5.454], [8.451, 0.153, 7.328], [8.473, 1.536, 8.196], [10.262, 9.3, 9.664], [3.742, 0.017, 9.611], [7.405, 5.312, 7.608], [1.646, 8.008, 9.25], [3.285, 7.091, 7.828], [7.002, 2.208, 8.266], [9.685, 7.836, 5.411], [5.226, 9.975, 12.257], [8.851, 5.749, 10.961], [8.03, 6.724, 9.876], [6.01, 0.791, 17.909], [9.007, 2.165, 12.189], [1.047, 2.227, 15.593], [0.964, 9.805, 10.8], [8.877, 1.242, 9.713], [10.286, 1.398, 16.195], [4.376, 4.826, 8.186], [7.752, 5.981, 16.419], [7.483, 4.911, 11.634], [2.275, 5.464, 17.907], [0.518, 4.109, 9.526], [0.984, 4.418, 7.943], [2.249, 0.209, 10.241], [6.425, 0.554, 12.476], [9.368, 2.627, 7.436], [10.469, 2.93, 18.345], [7.318, 6.586, 5.281], [1.026, 5.926, 5.685], [5.529, 4.662, 5.826], [1.504, 9.729, 19.701], [3.964, 6.409, 21.998], [6.452, 1.163, 23.757], [3.965, 9.909, 22.0], [6.721, 2.655, 19.537], [6.494, 6.41, 21.801], [1.247, 6.405, 21.822], [5.333, 4.728, 20.194], [6.451, 4.66, 23.755], [3.652, 1.155, 23.818], [5.399, 1.151, 20.225], [8.892, 8.157, 23.821], [1.206, 4.656, 23.778], [6.452, 8.166, 23.751], [9.221, 2.902, 22.006], [8.058, 1.004, 19.684], [6.581, 9.978, 19.61], [4.026, 8.365, 17.989], [7.887, 8.265, 19.837], [0.04, 4.679, 20.14], [5.281, 8.25, 20.184], [6.494, 9.916, 21.797], [2.503, 6.406, 23.401], [10.392, 6.387, 18.119], [1.361, 6.312, 19.659], [9.229, 4.518, 18.386], [10.339, 1.154, 22.301], [9.529, 1.073, 18.087], [7.744, 9.907, 23.385], [2.56, 7.931, 19.414], [1.248, 9.907, 21.82], [8.496, 7.241, 15.732], [5.398, 3.236, 17.995], [2.503, 2.905, 23.401], [6.04, 8.73, 17.922], [10.336, 4.654, 22.303], [7.993, 2.684, 17.757], [7.744, 6.407, 23.388], [2.503, 9.906, 23.402], [9.221, 9.905, 22.004], [0.107, 8.097, 20.134], [3.174, 10.283, 18.662], [6.496, 2.905, 21.798], [1.37, 3.033, 19.772], [4.828, 6.412, 18.333], [0.518, 1.105, 20.012], [7.744, 2.903, 23.387], [3.652, 8.156, 23.817], [5.083, 4.659, 22.282], [3.993, 4.578, 18.704], [6.417, 6.562, 19.643], [1.248, 2.9, 21.819], [3.967, 2.908, 22.002], [6.548, 10.031, 16.389], [4.047, 1.348, 17.454], [2.94, 2.669, 18.587], [5.082, 8.16, 22.279], [5.084, 1.159, 22.281], [2.858, 7.648, 16.486], [1.207, 8.158, 23.778], [8.89, 4.653, 23.819], [0.176, 9.762, 18.196], [10.337, 8.157, 22.303], [7.756, 4.482, 19.681], [8.303, 9.867, 17.504], [7.785, 6.478, 18.017], [1.208, 1.158, 23.778], [8.894, 1.153, 23.82], [2.46, 1.435, 16.098], [9.222, 6.406, 22.009], [3.65, 4.658, 23.816], [4.958, 2.251, 15.703], [0.734, 7.278, 14.867], [6.453, 8.734, 14.903], [1.392, 2.08, 14.001], [2.628, 9.122, 14.816], [3.606, 2.241, 13.905], [0.118, 0.433, 11.576], [7.088, 3.634, 14.036], [3.316, 4.956, 15.077], [1.672, 5.743, 16.034], [4.342, 9.93, 16.368], [8.779, 4.715, 16.396], [6.934, 6.403, 13.68], [2.032, 6.636, 11.07], [9.259, 8.162, 18.428], [2.575, 6.023, 12.881], [9.448, 7.599, 13.975], [2.607, 4.702, 20.204], [1.023, 3.843, 15.928], [9.023, 9.508, 13.62], [6.754, 3.171, 16.064], [8.165, 0.82, 13.405], [6.353, 5.24, 16.127], [7.425, 1.14, 15.279]]}, "structure_after_r2SCAN": {"cell_angstrom": [10.5, 10.5, 29.0], "elements": "Si Si Si O O Si O Si O O O O O Si O Si O Si O O O Si O O Si O O O O O Si Si Si O Si Si O Si O O O O Si O Si O O O O O Si Si O O O Si Si O O O Si O O Si O O O O O O O O Hf O O O Hf O O O O O O O O O O O Hf Hf O O O O Hf O Hf Hf Hf Hf Hf O O O O Hf O Hf O Hf Hf O O O O Hf O O Hf O Hf Hf Hf O O Hf Hf O Hf Hf O O O O Hf O O O O O O O O O O O O Pm Pm O O O Zr O O O Zr Zr O Zr O O O Zr Zr O O", "tags": "10000010011110101010001000001111110011000001101000111111111011110110100012221221221222211111122111212121121212221121112221122111221221211122122111111111111111111111111", "positions_angstrom": [[4.06, 5.654, 13.527], [4.351, 6.326, 8.762], [2.448, 8.462, 7.913], [2.838, 4.144, 6.073], [7.627, 9.33, 5.216], [5.653, 1.527, 7.663], [4.809, 1.028, 8.987], [7.677, 0.293, 5.91], [6.146, 0.677, 6.343], [10.514, 6.58, 10.299], [5.119, 4.654, 12.728], [3.869, 6.527, 10.285], [4.464, 10.378, 13.255], [7.079, 5.138, 6.016], [6.256, 8.476, 12.232], [1.261, 4.443, 6.323], [0.709, 2.44, 9.914], [0.442, 7.311, 6.264], [4.744, 9.786, 10.731], [1.574, 8.473, 6.53], [0.241, 3.421, 5.522], [9.214, 2.897, 5.838], [9.532, 6.222, 12.377], [8.537, 1.519, 5.179], [8.112, 7.9, 5.846], [5.745, 7.101, 8.604], [7.882, 7.853, 7.467], [10.353, 6.924, 7.715], [9.634, 4.378, 10.029], [1.212, 8.465, 11.918], [10.485, 7.687, 9.162], [10.022, 1.761, 10.79], [6.826, 4.736, 12.829], [1.805, 4.703, 10.36], [7.291, 6.694, 8.456], [4.309, 4.074, 6.752], [4.608, 7.207, 13.744], [6.214, 7.598, 13.578], [3.362, 9.729, 8.261], [4.557, 2.524, 7.064], [8.149, 4.062, 5.454], [8.451, 0.153, 7.328], [8.473, 1.536, 8.196], [10.172, 9.182, 9.743], [3.777, -0.049, 9.638], [7.405, 5.312, 7.608], [1.638, 8.037, 9.262], [3.285, 7.091, 7.828], [7.002, 2.208, 8.266], [9.685, 7.836, 5.411], [5.566, 9.944, 12.114], [8.982, 5.648, 10.885], [8.171, 6.688, 9.803], [6.69, 0.648, 17.618], [9.276, 2.327, 12.103], [1.682, 2.248, 15.38], [0.902, 9.674, 10.844], [8.94, 1.257, 9.694], [10.913, 1.344, 15.879], [4.376, 4.826, 8.186], [8.36, 5.89, 16.09], [7.596, 4.819, 11.43], [2.999, 5.363, 17.724], [0.639, 4.022, 9.494], [0.984, 4.418, 7.943], [2.29, -0.027, 10.367], [6.766, 0.534, 12.226], [9.368, 2.627, 7.436], [11.122, 2.74, 18.135], [7.318, 6.586, 5.281], [1.026, 5.926, 5.685], [5.529, 4.662, 5.826], [2.181, 9.616, 19.458], [4.716, 6.286, 21.736], [7.204, 1.039, 23.496], [4.716, 9.785, 21.738], [7.446, 2.558, 19.273], [7.246, 6.286, 21.539], [1.999, 6.282, 21.56], [6.084, 4.587, 19.938], [7.203, 4.537, 23.493], [4.404, 1.032, 23.556], [6.134, 1.054, 19.955], [9.643, 8.033, 23.559], [1.958, 4.532, 23.516], [7.203, 8.042, 23.489], [9.973, 2.779, 21.744], [8.768, 0.873, 19.379], [7.289, 9.866, 19.343], [4.712, 8.237, 17.828], [8.609, 8.15, 19.546], [0.748, 4.577, 19.83], [6.012, 8.124, 19.933], [7.245, 9.793, 21.535], [3.255, 6.283, 23.139], [11.144, 6.284, 17.721], [2.082, 6.184, 19.411], [9.944, 4.358, 18.001], [11.091, 1.03, 22.039], [10.182, 0.938, 17.746], [8.496, 9.784, 23.124], [3.274, 7.814, 19.259], [2.0, 9.784, 21.558], [8.994, 7.112, 15.258], [6.106, 3.118, 17.776], [3.255, 2.781, 23.139], [6.726, 8.62, 17.693], [11.088, 4.53, 22.042], [8.678, 2.575, 17.467], [8.496, 6.283, 23.126], [3.255, 9.783, 23.14], [9.972, 9.781, 21.742], [0.8, 7.954, 19.845], [3.852, 10.169, 18.494], [7.248, 2.782, 21.536], [2.062, 2.91, 19.518], [5.544, 6.295, 18.117], [1.262, 0.981, 19.818], [8.496, 2.78, 23.125], [4.403, 8.033, 23.555], [5.834, 4.535, 22.02], [4.697, 4.464, 18.489], [7.165, 6.445, 19.353], [2.0, 2.777, 21.557], [4.719, 2.784, 21.74], [7.202, 9.86, 16.119], [4.698, 1.212, 17.243], [3.628, 2.57, 18.342], [5.833, 8.037, 22.018], [5.836, 1.035, 22.019], [3.452, 7.574, 16.395], [1.959, 8.034, 23.516], [9.642, 4.53, 23.557], [0.876, 9.673, 17.917], [11.089, 8.033, 22.041], [8.489, 4.416, 19.321], [8.996, 9.705, 17.159], [8.506, 6.429, 17.674], [1.96, 1.034, 23.516], [9.646, 1.029, 23.558], [3.043, 1.319, 15.863], [9.973, 6.282, 21.747], [4.402, 4.534, 23.554], [5.508, 2.152, 15.554], [1.311, 7.414, 14.791], [6.694, 8.514, 14.768], [2.066, 2.289, 13.798], [3.182, 9.175, 14.874], [4.253, 2.241, 13.744], [0.084, 0.396, 11.539], [7.184, 3.488, 13.784], [3.779, 4.974, 14.952], [2.155, 5.781, 15.957], [4.936, 9.828, 16.224], [9.379, 4.616, 16.049], [7.009, 6.219, 13.489], [2.054, 6.501, 11.051], [9.976, 8.049, 18.133], [2.642, 5.833, 12.808], [10.114, 7.645, 13.646], [3.331, 4.575, 19.993], [1.563, 3.819, 15.892], [9.31, 9.437, 13.487], [7.288, 3.084, 15.856], [8.549, 0.754, 13.139], [6.948, 5.122, 15.96], [7.94, 1.043, 15.024]]}, "notes_on_the_results": {"known_limit": "Where our DFT code holds a lanthanide's 4f shell in the core, it uses pslibrary's PAW files with an added f projector. That projector was set by agreement with VASP, so a repeat in VASP isn't wholly independent. "}, "run_times": ["melt and quench of 2 cells with the learned potential PET-MAD, 64 runs (167 atoms): 2,367 to 5,759 s each on 4 vCPUs (AMD EPYC, Intel Xeon).", "r²SCAN relaxation in our DFT code, 127 runs (167 atoms): 127 to 958 s each on 16 vCPUs (AMD EPYC, Intel Xeon).", "HSE06 single point in our DFT code, 4 runs (167 atoms): 510 to 1,216 s each on 16 vCPUs (AMD EPYC, Intel Xeon)."]}